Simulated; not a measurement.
{"title": "H₂O adding across the Zr–N back bond (to *NH) of (*N)₂(*NH)ZrF, on β-Si₃N₄(0001) with 6.0 NH₂ and 6.0 NH per nm²", "sort": "addition across a back bond", "process": "chemical etching, by neutral molecules or atoms in a vacuum, with no ions, light or solvent", "equation": "(*N)₂(*NH)ZrF + H₂O(g) → (*N)₂ZrF(OH)···*NH₂", "notation": "A star marks an atom that is bound to the rest of the solid, a dot a dangling bond, and (g) one molecule or atom in the gas.", "surface": "β-Si₃N₄(0001) with 6.0 NH₂ and 6.0 NH per nm². Zr took the place of the reacting Si atom. On the reacting Zr atom, F took the place of NH₂. The reacting atom also has a dative bond to *NH, which the step's equation leaves out.", "molecules": ["H₂O, water"], "series": [{"series": "A molecule breaks one of a surface atom's bonds (the proton's relay: none; the surface: β-Si₃N₄(0001) with 6.0 NH₂ and 6.0 NH per nm²; the site: 1; the bond: to *NH (a back bond); the atom's end groups: F; the atom's bonds to the solid: 3; the reacting element: Zr)", "what_changes": "the etchant", "here": "H₂O"}, {"series": "A molecule breaks one of a surface atom's bonds (the etchant: H₂O; the proton's relay: none; the surface: β-Si₃N₄(0001) with 6.0 NH₂ and 6.0 NH per nm²; the site: 1; the bond: to *NH (a back bond); the atom's end groups: F; the atom's bonds to the solid: 3)", "what_changes": "the reacting element", "here": "Zr"}, {"series": "A molecule breaks one of a surface atom's bonds (the etchant: H₂O; the proton's relay: none; the surface: β-Si₃N₄(0001) with 6.0 NH₂ and 6.0 NH per nm²; the site: 1; the atom's end groups at first: F; the reacting element: Zr; the kind of bond: one to the solid; the earlier steps' gas: HF)", "what_changes": "the number of earlier steps on that atom", "here": "0, (*N)₂(*NH)ZrF, bond to *NH (a back bond)"}], "method": {"slab": "The slab was cut from the bulk crystal, with five atomic planes. Its lowest layers are held at the bulk's places, and their cut bonds are capped with H. Its top was annealed with the learned potential PET-MAD-S 1.6, and r²SCAN+rVV10 then chose among several forms. For this record DFT relaxed all but the 60 held atoms of the slab's 157 (ZrSi₄₄N₆₈H₄₃F), in a periodic cell of 13.16 by 13.16 Å at 120° (1.50 nm²) that is 25 Å high. The cell's sides and the held atoms' places were set beforehand, with our DFT code, another plane-wave PAW code.", "dft": "Plane-wave PAW DFT in VASP 6.6.1, with a cutoff of 500 eV, the Γ point alone, Gaussian smearing of 0.01 eV and a dipole correction. Each gas is one molecule in a box, at the same cutoff. The PAW datasets are VASP's F_GW_new, H_GW, N_GW_new, O_GW_new, Si and Zr_sv_GW, whose projectors are applied in real space on slabs. Structures were converged on r²SCAN+rVV10's own forces, to 0.03 eV/Å unless a doubt says otherwise, by our optimiser, in which a learned potential only chooses the next point. Each energy is then a single point from a fresh start, with its total moment held at a whole number. Where a closed shell on a slab had orbitals that polarise easily, or a narrow gap, a start with opposed moments was tried too, and a triplet if that won, if the gap was narrow or, in r²SCAN+rVV10, if one atom had filled and empty levels close together. A molecule with a small gap was tried at other total moments. Other methods began from r²SCAN+rVV10's moments, and on a slab kept an open shell's total. The lowest state is given, and that search can miss a lower one. The values in HSE06-D3(BJ), rev-vdW-DF2 and RPBE are such single points on r²SCAN+rVV10's structures, and not those methods' own minima or saddles. RPBE has no dispersion term, so can put a state that dispersion binds, as it does a large adsorbed molecule, far too high. Short launches in RPBE start each run, seed its spins, and print the charges of r²SCAN+rVV10's orbitals, which they then hold still. Their energies and forces, of which VASP can warn, aren't used. HSE06's exact exchange is on VASP's coarser grid (PRECFOCK = Fast), which by an estimate puts about 1% of such cases off by 0.02 to 0.05 eV, or over 10% of a small value.", "search": "Paths were searched with the potential PET-MAD (PET-MAD-S 1.6, learned from r²SCAN without spin), with D3(BJ) added. From 1 choice of reacting atoms it relaxed 153 poses with the bonds half made, tried to climb from 3 of them to saddles, and drove the bonds from 16 other starts, and found 9 paths, repeats included. 3 of the lowest paths were then tried in DFT. The record gives one that runs downhill from the gas if there is one, and otherwise the lowest, preferring those without side reactions. Each saddle has a negative curvature in DFT, and was followed down on both sides. A lower path, or another reaction altogether, may exist. Any barrier between the gas and the path's start wasn't searched for in DFT. Beside those counts, a second search from 22 new starts, with another learned potential, offered DFT one further path. The lowest product was also sought by a second search, from new starts.", "zero_point_terms": "They are harmonic, from the vibrations of 13 atoms at and around the reacting bonds, with all the others held. DFT's are from central differences of 0.03 Å, which soften the turning of an X–H, so that a free H₂'s or HF's reads up to about 200i cm⁻¹. "}, "known_errors": ["Where 17 saddles from the same search were set against experiments, mostly for small molecules on silicon and metals, r²SCAN+rVV10's energy from the gas was off by 0.38 eV on average (70% of their mean size), and too low in 16. Against seven measured activation energies of eliminations from silanes, halodisilanes and germanes in the gas, r²SCAN+rVV10 with zero-point terms was off by 0.18 eV on average (8%), and missed our mark on the changes between like reactions (0.28 eV off, or about 100% of their mean size). On those molecules ωB97M-V (7%) and CCSD(T) (5%) met our marks. The highest step of one atom's removal didn't predict the measured activation energies of eight whole etches of Si and SiO₂, and missed our mark. Three of those, all by halogens or their atoms, had a stage for which no path to a stable product was found, and the other five were off by 0.8 eV on average (about 80%). These checks, and any counts of repeated searches, are from calculations in our DFT code, another code. The quickest 26 of 28 steps that were searched afresh in both codes had the same sort of outcome, though in one a search found only a part of the path. Their r²SCAN+rVV10 barriers and other energies differed by a mean 0.018 eV (under 2%), and by at most 0.05 eV but for two reaction energies (0.13 and 0.28 eV), whose searches probably found different products. The other 2 weren't compared.", "In a random 44 steps with a whole barrier, a harder search from another seed moved that by a mean 0.04 eV (3%), and lowered no highest saddle by over 0.05 eV, but in two it found only a barrier 0.3 or 0.5 eV (5 or 48%) higher. Of eight with a partial or stray path, it lowered one by 1.05 eV (75% of those barriers' mean). Of 11 with no barrier, it gave a saddle in one. ", "Energies are electronic ones, extrapolated to no smearing, with no zero-point, thermal or entropy terms and no spin–orbit coupling. They hold for this slab and coverage, and the slab's size wasn't varied for this case."], "doubts": ["The crystal's own narrow channels run straight through the slab, to its held back."], "reacting_bonds": {"mechanism_searched": "The reacting Zr atom gains OH, and its N gains H. The learned potential found no product in which those two stay apart, so they may keep a dative bond (···).", "site_and_mechanism": "directly", "bonds_to_form": ["Zr85–O158", "N99–H159"], "bonds_to_break": ["O158–H159"], "bonds_free_to_break_or_stay": ["Zr85–N99"]}, "outcome": "One saddle was found on the path.", "values": [{"quantity": "barrier", "definition": "The energy of the saddle less that of the path's start.", "eV": {"r²SCAN+rVV10": 0.44, "HSE06-D3(BJ)": 0.46, "rev-vdW-DF2": 0.43, "RPBE": 0.47}, "agreement": "The slab's 3 methods with dispersion span 0.03 eV, or 7% of r²SCAN+rVV10's value.", "zero_point_term_to_add_eV": {"r²SCAN+rVV10": -0.09}}, {"quantity": "saddle's energy from the gas", "definition": "The energy of the saddle less that of the reactants apart. It's negative where the saddle lies below the gas's level.", "eV": {"r²SCAN+rVV10": -0.37, "HSE06-D3(BJ)": -0.21, "rev-vdW-DF2": -0.23, "RPBE": 0.46}, "agreement": "The slab's 3 methods with dispersion agree on the sign, and span 0.16 eV, or 43% of r²SCAN+rVV10's value. RPBE, without dispersion, has the opposite sign to r²SCAN+rVV10.", "zero_point_term_to_add_eV": {"r²SCAN+rVV10": 0.04}}, {"quantity": "reverse barrier", "definition": "The energy of the saddle less that of the path's end.", "eV": {"r²SCAN+rVV10": 0.77, "HSE06-D3(BJ)": 0.77, "rev-vdW-DF2": 0.74, "RPBE": 0.81}, "agreement": "The slab's 3 methods with dispersion span 0.03 eV, or 4% of r²SCAN+rVV10's value.", "zero_point_term_to_add_eV": {"r²SCAN+rVV10": -0.1}}, {"quantity": "adsorption energy", "definition": "The energy of the path's start less that of the reactants apart. It's negative where the gas binds, before it reacts. Only places near the reacting sites were searched.", "eV": {"r²SCAN+rVV10": -0.81, "HSE06-D3(BJ)": -0.67, "rev-vdW-DF2": -0.66, "RPBE": -0.01}, "agreement": "The slab's 3 methods with dispersion agree on the sign, and span 0.15 eV, or 19% of r²SCAN+rVV10's value.", "zero_point_term_to_add_eV": {"r²SCAN+rVV10": 0.14}}, {"quantity": "reaction energy", "definition": "The energy of the path's end less that of the reactants apart. It's negative where the step releases energy. The product is the minimum in which this path ends, and may not be the lowest.", "eV": {"r²SCAN+rVV10": -1.14, "HSE06-D3(BJ)": -0.98, "rev-vdW-DF2": -0.97, "RPBE": -0.36}, "agreement": "The slab's 3 methods with dispersion agree on the sign, and span 0.17 eV, or 15% of r²SCAN+rVV10's value. RPBE, without dispersion, has the same sign as r²SCAN+rVV10.", "zero_point_term_to_add_eV": {"r²SCAN+rVV10": 0.14}}], "rate_constants": {"about": "log₁₀ of rates in s⁻¹ over one saddle at one site, by harmonic transition-state theory. Each takes its method's energies, and r²SCAN+rVV10's quantum vibrations of the atoms that the zero-point terms cover, with those under 50 cm⁻¹ raised to that. The spread is that of the methods with dispersion. It isn't the whole error, since tunnelling, other paths, anharmonic motion and the other atoms' entropy are left out. None is given where a barrier is too low for the theory, or from a molecule that the method binds by under 3kT. They haven't been checked against measurements, and aren't rates of growth or etching.", "tables": [{"of": "From the gas over the saddle. It's for a free site and an ideal gas at 1 Torr, and holds while adsorbed molecules mostly desorb again. None is given where they would mostly fill the site.", "rates": [{"celsius": 25, "log10_per_second": {"r²SCAN+rVV10": null, "HSE06-D3(BJ)": 4.8, "rev-vdW-DF2": 5.2, "RPBE": -6.4}}, {"celsius": 250, "log10_per_second": {"r²SCAN+rVV10": 4.9, "HSE06-D3(BJ)": 3.3, "rev-vdW-DF2": 3.5, "RPBE": -3.1}, "spread_in_decades": 1.6}, {"celsius": 600, "log10_per_second": {"r²SCAN+rVV10": 3.5, "HSE06-D3(BJ)": 2.6, "rev-vdW-DF2": 2.7, "RPBE": -1.2}, "spread_in_decades": 0.9}]}, {"of": "From the path's start over the saddle. The molecule can desorb instead, so this doesn't rank gases by how readily they react.", "rates": [{"celsius": 25, "log10_per_second": {"r²SCAN+rVV10": 6.8, "HSE06-D3(BJ)": 6.4, "rev-vdW-DF2": 7.0, "RPBE": null}, "spread_in_decades": 0.6}, {"celsius": 250, "log10_per_second": {"r²SCAN+rVV10": 9.5, "HSE06-D3(BJ)": 9.3, "rev-vdW-DF2": 9.6, "RPBE": null}, "spread_in_decades": 0.3}, {"celsius": 600, "log10_per_second": {"r²SCAN+rVV10": 10.9, "HSE06-D3(BJ)": 10.8, "rev-vdW-DF2": 11.0, "RPBE": null}, "spread_in_decades": 0.2}]}, {"of": "Backwards from the path's end over the saddle.", "rates": [{"celsius": 25, "log10_per_second": {"r²SCAN+rVV10": 1.2, "HSE06-D3(BJ)": 1.1, "rev-vdW-DF2": 1.7, "RPBE": 0.4}, "spread_in_decades": 0.6}, {"celsius": 250, "log10_per_second": {"r²SCAN+rVV10": 6.1, "HSE06-D3(BJ)": 6.1, "rev-vdW-DF2": 6.4, "RPBE": 5.7}, "spread_in_decades": 0.3}, {"celsius": 600, "log10_per_second": {"r²SCAN+rVV10": 8.8, "HSE06-D3(BJ)": 8.8, "rev-vdW-DF2": 9.0, "RPBE": 8.5}, "spread_in_decades": 0.2}]}]}, "notes": ["A separate search over sites and conformers found no product of this equation alone that lies more than 0.05 eV below this path's."], "states": {"about": "All of these are r²SCAN+rVV10's, unless a key names another method. An atom's number is its place in the cell, and a bonded neighbour is any atom within about 1.3 times the sum of the covalent radii, which at a saddle can be a mere contact. Energies count from the surface before the step, with any arriving gas far away. An imaginary wavenumber is from DFT's curvature along a direction that the optimiser's model gave, so its size is roughly a lower limit. Stiff vibrations are the harmonic ones above 1300 cm⁻¹, of the atoms around the reacting bonds alone. A slab's gap and edges are those of the whole thin slab at its k-points, surface states and underside included, so they aren't the material's own. Where a molecule has no bound empty level, its LUMO is a state of its box. The dipole is the whole cell's, and is positive where its positive end is on top. Bader's charges are from VASP's smooth valence density, in basins that critic2 found, and in tests lay up to 0.23 e from those of our DFT code (about 6% of Si's, and 10% of H's). ", "in_order": [{"state": "the surface before the step", "is": "a minimum", "lengths_Å": {"Zr85–N99": 2.06}, "stiff_vibrations_per_cm": [3350, 3405], "bonded_neighbours_Å": {"Zr85": "F157 1.98, N79 2.05, N99 2.06, N94 2.06, N100 2.63", "N99": "H132 1.03, Si72 1.72, Zr85 2.06"}, "bader_charges_e": {"Zr85": 2.49, "N99": -1.79}, "gap_eV": {"r²SCAN+rVV10": 3.83, "HSE06-D3(BJ)": 4.34}, "band_edges_from_the_vacuum_eV": {"r²SCAN+rVV10": {"highest_filled": -4.55, "lowest_empty": -0.72}, "HSE06-D3(BJ)": {"highest_filled": -5.15, "lowest_empty": -0.8}}, "dipole_e_Å": 0.5, "angles_deg": {"Zr85–N99–Si72": 133}}, {"state": "the arriving gas", "is": "a molecule of H₂O", "lengths_Å": {"O158–H159": 0.96}, "stiff_vibrations_per_cm": [1629, 3778, 3882], "bonded_neighbours_Å": {"O158": "H159 0.96, H160 0.96", "H159": "O158 0.96"}, "bader_charges_e": {"O158": -1.25, "H159": 0.62}, "homo_lumo_gap_eV": {"r²SCAN+rVV10": 7.19, "HSE06-D3(BJ)": 7.95}}, {"state": "the path's start", "is": "a minimum", "energy_eV": -0.81, "lengths_Å": {"Zr85–O158": 2.29, "N99–H159": 2.63, "O158–H159": 1.0, "Zr85–N99": 2.09}, "stiff_vibrations_per_cm": [1674, 3044, 3317, 3425, 3444], "bonded_neighbours_Å": {"Zr85": "F157 2.02, N79 2.06, N99 2.09, N94 2.12, N103 2.79, O158 2.29", "N99": "H132 1.02, Si72 1.70, Zr85 2.09", "O158": "H160 0.98, H159 1.00, Zr85 2.29", "H159": "O158 1.00"}, "bader_charges_e": {"Zr85": 2.55, "N99": -1.84, "O158": -1.37, "H159": 0.67, "sum over the atoms from the gas": -0.03}, "gap_eV": {"r²SCAN+rVV10": 3.82, "HSE06-D3(BJ)": 4.32}, "dipole_e_Å": 0.48}, {"state": "the saddle", "is": "a saddle", "energy_eV": -0.37, "lengths_Å": {"Zr85–O158": 2.26, "N99–H159": 1.44, "O158–H159": 1.1, "Zr85–N99": 2.23}, "angles_deg": {"H159–O158–Zr85": 74, "N99–Zr85–O158": 65, "O158–H159–N99": 145, "Zr85–N99–H159": 70}, "imaginary_wavenumber_per_cm": 451, "stiff_vibrations_per_cm": [1488, 1929, 3354, 3442, 3600], "bonded_neighbours_Å": {"Zr85": "F157 2.00, N79 2.06, N94 2.07, N99 2.23, N100 2.57, O158 2.26", "N99": "H132 1.02, Si72 1.71, Zr85 2.23", "O158": "H160 0.97, H159 1.10, Zr85 2.26", "H159": "O158 1.10"}, "bader_charges_e": {"Zr85": 2.54, "N99": -1.79, "O158": -1.33, "H159": 0.59, "sum over the atoms from the gas": -0.09}, "gap_eV": {"r²SCAN+rVV10": 3.76, "HSE06-D3(BJ)": 4.4}, "dipole_e_Å": 0.44}, {"state": "the path's end", "is": "a minimum", "energy_eV": -1.14, "lengths_Å": {"Zr85–O158": 2.07, "N99–H159": 1.02, "O158–H159": 2.13, "Zr85–N99": 2.32}, "stiff_vibrations_per_cm": [1621, 3220, 3349, 3451, 3784], "bonded_neighbours_Å": {"Zr85": "F157 2.02, O158 2.07, N94 2.11, N79 2.11, N99 2.32, N100 2.70, N103 2.79", "N99": "H159 1.02, H132 1.03, Si72 1.75, Zr85 2.32", "O158": "H160 0.96, Zr85 2.07", "H159": "N99 1.02"}, "bader_charges_e": {"Zr85": 2.56, "N99": -1.7, "O158": -1.28, "H159": 0.49, "sum over the atoms from the gas": -0.2}, "gap_eV": {"r²SCAN+rVV10": 3.87, "HSE06-D3(BJ)": 4.4}, "dipole_e_Å": 0.46}]}, "structures": {"about": "Positions in Å of the reacting groups and the atoms that hold them, with the vacuum along +z. The minima and saddles are r²SCAN+rVV10's. The slab is periodic in its plane, so two bonded atoms may be printed a cell apart.", "the path's start": "Si72 -1.16 2.44 11.58; N79 1.96 1.29 11.47; Zr85 1.65 1.77 13.46; N94 2.21 3.81 13.31; N99 -0.26 2.47 13.02; N100 4.53 2.43 12.92; N103 2.17 -0.93 12.97; H132 -0.50 3.30 13.57; F157 2.98 1.37 14.93; O158 0.44 0.56 14.98; H159 -0.56 0.61 14.86; H160 0.65 -0.39 15.04", "the saddle": "Si72 -1.14 2.41 11.60; N79 2.00 1.29 11.46; Zr85 1.94 1.85 13.45; N94 2.24 3.89 13.34; N99 -0.19 2.36 13.02; N100 4.39 2.40 12.89; N103 2.20 -0.97 12.96; H132 -0.50 3.11 13.64; F157 3.10 1.29 14.98; O158 0.44 0.79 14.75; H159 -0.14 1.25 13.93; H160 0.50 -0.18 14.69", "the path's end": "Si72 -1.19 2.43 11.53; N79 1.95 1.28 11.49; Zr85 1.87 1.77 13.54; N94 2.21 3.84 13.33; N99 -0.27 2.48 13.02; N100 4.42 2.40 12.90; N103 2.19 -0.95 12.98; H132 -0.35 3.41 13.44; F157 3.19 1.21 14.96; O158 0.58 1.03 14.99; H159 -0.84 1.95 13.69; H160 1.12 0.61 15.67"}, "run_times": ["r²SCAN+rVV10 relaxation in VASP, with the learned potential PET-MAD choosing the steps (157 atoms): 1,132 s on 16 vCPUs (AMD EPYC).", "r²SCAN+rVV10 single point in VASP, after a rough start in RPBE, 11 runs (157 to 160 atoms): 310 to 763 s each on 32 vCPUs (AMD EPYC, Intel Xeon).", "search for the lowest product with the learned potential PET-MAD and D3(BJ), 3 runs (160 atoms): 278 to 781 s each on 16 vCPUs (AMD EPYC, Intel Xeon).", "search for the step's paths with the learned potential PET-MAD and D3(BJ) (160 atoms): 7,462 s on 16 vCPUs (AMD EPYC).", "starts for a second search with the learned potential PET-MAD and D3(BJ) (160 atoms): 566 s on 8 vCPUs (AMD EPYC).", "searches for saddles and their ends with a learned potential, and not DFT (160 atoms): 152 s on one shared H100.", "single points on a second search's paths with the learned potential PET-MAD and D3(BJ) (160 atoms): 108 s on 4 vCPUs (AMD EPYC).", "r²SCAN+rVV10 relaxation in VASP, with the learned potential PET-MAD choosing the steps, 7 runs (157 to 160 atoms): 307 to 5,807 s each on 32 vCPUs (AMD EPYC, Intel Xeon).", "r²SCAN+rVV10 relaxation of a molecule in VASP, with the learned potential PET-MAD choosing the steps (3 atoms): 79 s on 8 vCPUs (AMD EPYC).", "r²SCAN+rVV10 single point of a molecule in VASP, after a rough start in RPBE (3 atoms): 91 s on 8 vCPUs (AMD EPYC).", "r²SCAN+rVV10 search for saddles and their ends in VASP, with the learned potential PET-MAD choosing the steps (160 atoms): 4,537 s on 32 vCPUs (AMD EPYC).", "first guesses at the step's saddles with the learned potential PET-MAD and D3(BJ) (160 atoms): 629 s on 16 vCPUs (AMD EPYC).", "relaxations with a learned potential, and not DFT (160 atoms): 26 s on one shared H100.", "checks of the proposed structures with the learned potential PET-MAD and D3(BJ) (160 atoms): 41 s on 8 vCPUs (AMD EPYC).", "rev-vdW-DF2 single point of a molecule in VASP, after a rough start in RPBE (3 atoms): 38 s on 8 vCPUs (Intel Xeon).", "RPBE single point of a molecule in VASP, after a rough start in RPBE (3 atoms): 19 s on 8 vCPUs (Intel Xeon).", "HSE06-D3(BJ) single point of a molecule in VASP, after a rough start in RPBE (3 atoms): 25 s on 8 vCPUs (Intel Xeon).", "rev-vdW-DF2 single point in VASP, after a rough start in RPBE, 4 runs (157 to 160 atoms): 251 to 587 s each on 16 vCPUs (AMD EPYC, Intel Xeon).", "RPBE single point in VASP, after a rough start in RPBE, 4 runs (157 to 160 atoms): 180 to 510 s each on 16 vCPUs (AMD EPYC, Intel Xeon).", "HSE06-D3(BJ) single point in VASP, after a rough start in RPBE, 4 runs (157 to 160 atoms): 583 to 1,017 s each on 32 vCPUs (AMD EPYC, Intel Xeon).", "r²SCAN+rVV10 force constants by finite differences in VASP, 4 runs (157 to 160 atoms): 4,684 to 8,943 s each on 32 vCPUs (AMD EPYC).", "r²SCAN+rVV10 force constants by finite differences in VASP (3 atoms): 425 s on 8 vCPUs (Intel Xeon)."]}